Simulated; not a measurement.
{"material": "amorphous SiO₂/largely crystalline HfO₂ with an oxide layer of 50% Dy and 50% Lu", "family": "dipole layers between amorphous silica and largely crystalline hafnia", "design": {"dopant": "Lu", "codopant": "Dy", "share": 50}, "added_cations_1e14_per_cm2": {"Dy": 3.63, "Lu": 3.63}, "method": "Learned potentials made this structure. NEP89 quenched the two films, and PET-MAD relaxed them, and then, with every mass set to 25 u, melted the middle of the stack at 5000 K, held it at 3200 K for 4.5 ps, cooled it to 1400 K in 9 ps and then to 100 K, and relaxed it. r²SCAN in our DFT code at 500 eV (PAW, Γ point, dipole correction) then relaxed it for up to 12 steps, towards 0.12 eV/Å. Atoms tagged 0 stayed where the potentials put them, and those tagged 2 moved as one body. The undoped stacks' and crystalline oxides' values were calculated beforehand in our DFT code, with the same PAW files. A threshold shift is the vacuum step of a blank, which is the same stack with a layer of HfO₂, less this stack's. The learned potential is poor for open 4f shells, so it melted Y in place of Dy, and only the DFT relaxation tells the two apart. There Dy is trivalent, with its 4f electrons held in the core, so their levels are left out of the gap.", "check_against_measurements": "This method missed its check: for six elements, differences between mean shifts were 0.32 V off, where 0.25 was allowed and predicting no change gives 0.44. That supports a large change's direction, and not its size. The other quantities are unchecked. Measured with Dy alone, in other stacks: about −0.25 V from a 1 nm cap, of which an unknown share reached the interface (Van Elshocht et al., Journal of Vacuum Science and Technology B 27, 209, 2009). No measured shift was compared for Lu.", "limits": "There is no silicon channel, gate metal or fixed charge, and the layer was put at the interface by hand. The potentials have no explicit long-range electrostatics. PET-MAD's energies favour large dipoles more than r²SCAN's do, so it probably exaggerates differences between layers. The slab's free faces can set its gap. The melt's height is fixed by an assumed volume for each oxide, which the added thickness mostly repeats.", "note": "This is one small glass. Its step scatters from glass to glass by 0.6 to 1.2 V, depending on the layer, so only the mean of many is a prediction. A state's shares are as our DFT code divides it among the atoms, and another division would give other shares.", "caution": "Some of these results are doubtful; see the notes after them.", "zero_of_the_shifts": "The blank only adds HfO₂ to HfO₂, which should shift nothing, yet its vacuum step lies 0.26 ± 0.05 V from that of the stack with no layer, for an unknown cause. So the zero of these shifts is unsure by about that much, and those from the blank were mostly more negative than the measured ones.", "threshold_shift_of_all_cells_V": {"mean": -0.386, "standard_error": 0.072, "cells": 128, "mean_from_the_stack_with_no_layer": -0.121}, "r2SCAN": {"vacuum_step_hafnia_less_silica_eV": -1.045, "slab_gap_eV": 4.35, "highest_filled_state_shares": {"O": 0.95, "Si": 0.0, "Hf": 0.05, "Lu": 0.0, "Dy": 0.0}, "lowest_empty_state_shares": {"O": 0.47, "Si": 0.0, "Hf": 0.49, "Lu": 0.02, "Dy": 0.01}, "threshold_shift_V": -0.245, "largest_force_left_eV_per_angstrom": 0.633, "dopants": {"Dy": {"effective_coordination_number": 5.8, "oxygen_bond_angstrom": 2.293, "share_of_its_oxygens_on_Si": 0.52, "share_of_its_oxygens_on_Hf": 0.57}, "Lu": {"effective_coordination_number": 5.54, "oxygen_bond_angstrom": 2.23, "share_of_its_oxygens_on_Si": 0.43, "share_of_its_oxygens_on_Hf": 0.7}}, "Si_O_Si_bridges": 41, "oxygens_on_one_Si": 14, "O_O_bonds": 0}, "structure_from_the_learned_potentials": {"cell_angstrom": [10.5, 10.5, 29.0], "elements": "O Si O Si O O O Si Si Si Si O O O O O O O Si O O O O O O O O Si Si O O O Si Si Si Si O O O O O Si O Si Si O O Si O O O Si Si Si O O Si O O O O O O O O O O Si Si O O Si O O O Hf Hf O O O O Hf Hf O O Hf O O O Hf Hf O Hf O O O O O O Hf Hf Hf O Hf Hf O O O O O O O O O Hf Hf Hf O O O O Hf Hf O O O Hf O O Hf O Hf Hf O Hf O O O O Hf O O O O Lu O O O O O Dy O O O Lu O Lu Dy O Dy Lu O Dy O", "tags": "00011100100010000111001100100010110000110000111000011111110011111011111012211122112222122111112111222211121111111112222122222211112121212212222211111111111111111111", "positions_angstrom": [[5.39, 8.342, 5.785], [2.246, 3.444, 5.869], [2.34, 6.485, 7.853], [3.598, 9.064, 10.84], [8.907, 5.498, 10.401], [5.254, 7.206, 15.54], [1.194, 2.421, 5.151], [0.856, 8.887, 6.368], [7.779, 4.431, 10.039], [4.861, 2.137, 6.484], [2.404, 6.354, 6.224], [0.125, 1.775, 7.476], [9.642, 9.059, 10.416], [1.341, 10.381, 5.93], [5.27, 7.155, 8.101], [6.27, 3.005, 6.496], [5.158, 4.375, 8.344], [3.711, 3.02, 10.346], [2.712, 1.795, 10.811], [7.006, 3.978, 13.606], [3.773, 2.955, 5.576], [7.704, 4.504, 8.379], [5.033, 9.882, 15.576], [4.962, 2.418, 13.926], [3.962, 6.274, 5.855], [1.108, 8.76, 7.965], [2.508, 8.185, 10.004], [6.443, 4.4, 7.348], [5.823, 9.786, 6.399], [7.312, 9.922, 5.81], [4.825, 5.385, 13.195], [1.628, 7.661, 5.629], [6.535, 2.396, 13.639], [7.308, 1.762, 10.715], [0.986, 2.712, 8.456], [5.941, 8.342, 8.956], [6.418, 5.698, 6.356], [5.719, 9.681, 8.028], [3.323, 0.232, 10.844], [7.233, 6.455, 13.183], [4.353, 1.982, 8.035], [0.433, 1.247, 5.973], [5.031, 0.62, 5.925], [8.786, 10.09, 6.363], [10.05, 8.963, 12.007], [5.071, 8.652, 10.282], [3.582, 8.73, 12.415], [1.553, 7.498, 8.867], [9.752, 8.802, 6.1], [9.444, 0.815, 5.511], [1.853, 4.984, 5.534], [0.61, 5.883, 12.904], [10.456, 5.165, 10.125], [6.335, 5.213, 12.654], [0.758, 9.937, 12.241], [2.129, 5.808, 13.404], [5.878, 8.622, 16.039], [6.105, 2.304, 9.807], [0.121, 3.906, 9.104], [8.699, 10.322, 7.978], [7.516, 8.291, 9.27], [6.528, 4.842, 11.052], [6.928, 1.65, 12.272], [0.466, 6.576, 9.553], [1.545, 1.815, 9.686], [2.088, 3.343, 7.468], [0.593, 4.908, 11.595], [8.467, 9.62, 9.446], [4.804, 3.002, 9.174], [8.368, 2.971, 10.509], [7.761, 0.298, 10.293], [5.295, 6.881, 6.499], [3.798, 6.737, 18.466], [7.782, 0.516, 23.844], [7.453, 9.266, 22.031], [5.074, 5.719, 19.618], [8.446, 0.123, 19.284], [8.383, 6.298, 15.986], [10.222, 0.52, 23.794], [4.925, 9.272, 21.835], [2.347, 6.78, 15.993], [2.959, 5.395, 17.286], [1.091, 4.015, 22.32], [2.531, 4.014, 23.846], [4.972, 7.52, 23.793], [8.927, 5.766, 23.42], [8.925, 5.463, 18.909], [7.781, 4.015, 23.849], [2.204, 2.265, 22.032], [0.356, 2.359, 19.481], [7.68, 3.938, 18.684], [0.975, 5.263, 17.772], [1.314, 1.613, 16.253], [6.447, 0.26, 20.035], [2.532, 0.514, 23.846], [3.023, 1.484, 15.256], [4.158, 4.433, 15.966], [0.126, 0.31, 19.826], [7.454, 2.267, 22.033], [3.676, 5.765, 23.421], [3.677, 9.264, 23.42], [6.341, 4.017, 22.321], [3.642, 4.264, 19.076], [0.23, 5.958, 19.513], [1.414, 9.32, 19.223], [2.204, 9.266, 22.032], [6.115, 3.912, 20.152], [5.977, 7.456, 20.215], [8.717, 2.296, 19.367], [0.859, 4.154, 20.211], [2.335, 1.814, 19.26], [0.113, 2.626, 17.55], [5.084, 1.886, 18.013], [8.821, 9.156, 13.087], [4.179, 2.452, 19.6], [1.09, 0.516, 22.321], [8.927, 2.266, 23.422], [10.222, 4.021, 23.79], [10.176, 2.273, 21.836], [1.228, 7.547, 20.257], [7.782, 7.515, 23.846], [1.091, 7.516, 22.318], [8.927, 9.265, 23.42], [2.531, 7.514, 23.844], [10.175, 9.275, 21.834], [10.175, 5.774, 21.835], [5.296, 9.166, 19.499], [0.318, 7.912, 18.025], [8.593, 10.367, 17.337], [8.741, 7.268, 14.197], [2.204, 5.764, 22.032], [1.26, 8.471, 16.186], [6.341, 7.516, 22.32], [7.405, 8.667, 15.404], [6.34, 0.515, 22.32], [1.538, 10.15, 17.312], [7.454, 5.765, 22.034], [10.222, 7.521, 23.791], [6.136, 8.681, 17.669], [3.676, 2.265, 23.422], [4.926, 2.271, 21.838], [4.971, 4.02, 23.793], [4.972, 0.517, 23.792], [4.925, 5.774, 21.836], [8.578, 8.099, 17.434], [9.932, 8.459, 15.482], [7.964, 3.749, 16.743], [6.244, 5.36, 18.032], [7.136, 1.564, 14.89], [10.415, 7.364, 12.501], [6.364, 5.201, 15.857], [2.4, 8.962, 14.697], [0.266, 0.75, 14.911], [1.308, 3.536, 15.416], [5.03, 1.395, 15.951], [3.388, 9.526, 19.354], [3.593, 7.263, 14.064], [8.734, 0.01, 15.05], [10.066, 5.573, 14.136], [2.404, 0.087, 13.344], [10.033, 4.529, 16.236], [8.507, 8.723, 19.421], [3.096, 3.686, 14.024], [2.38, 2.155, 12.348]]}, "structure_after_r2SCAN": {"cell_angstrom": [10.5, 10.5, 29.0], "elements": "O Si O Si O O O Si Si Si Si O O O O O O O Si O O O O O O O O Si Si O O O Si Si Si Si O O O O O Si O Si Si O O Si O O O Si Si Si O O Si O O O O O O O O O O Si Si O O Si O O O Hf Hf O O O O Hf Hf O O Hf O O O Hf Hf O Hf O O O O O O Hf Hf Hf O Hf Hf O O O O O O O O O Hf Hf Hf O O O O Hf Hf O O O Hf O O Hf O Hf Hf O Hf O O O O Hf O O O O Lu O O O O O Dy O O O Lu O Lu Dy O Dy Lu O Dy O", "tags": "00011100100010000111001100100010110000110000111000011111110011111011111012211122112222122111112111222211121111111112222122222211112121212212222211111111111111111111", "positions_angstrom": [[5.39, 8.342, 5.785], [2.246, 3.444, 5.869], [2.34, 6.485, 7.853], [3.602, 9.062, 10.819], [8.902, 5.489, 10.398], [5.285, 7.223, 15.304], [1.194, 2.421, 5.151], [0.856, 8.887, 6.368], [7.806, 4.396, 10.011], [4.861, 2.137, 6.484], [2.404, 6.354, 6.224], [0.125, 1.775, 7.476], [9.718, 8.981, 10.328], [1.341, 10.381, 5.93], [5.27, 7.155, 8.101], [6.27, 3.005, 6.496], [5.158, 4.375, 8.344], [3.84, 2.956, 10.386], [2.778, 1.758, 10.792], [7.178, 3.942, 13.4], [3.773, 2.955, 5.576], [7.704, 4.504, 8.379], [5.159, 9.924, 15.285], [5.13, 2.496, 13.923], [3.962, 6.274, 5.855], [1.108, 8.76, 7.965], [2.516, 8.164, 9.994], [6.443, 4.4, 7.348], [5.823, 9.786, 6.399], [7.312, 9.922, 5.81], [4.928, 5.291, 13.18], [1.628, 7.661, 5.629], [6.671, 2.376, 13.497], [7.355, 1.73, 10.606], [0.986, 2.712, 8.456], [5.941, 8.342, 8.956], [6.418, 5.698, 6.356], [5.719, 9.681, 8.028], [3.367, 0.21, 10.739], [7.276, 6.443, 12.959], [4.353, 1.982, 8.035], [0.433, 1.247, 5.973], [5.031, 0.62, 5.925], [8.786, 10.09, 6.363], [10.125, 8.9, 11.918], [5.083, 8.63, 10.286], [3.559, 8.738, 12.385], [1.553, 7.498, 8.867], [9.752, 8.802, 6.1], [9.444, 0.815, 5.511], [1.853, 4.984, 5.534], [0.662, 5.8, 12.82], [10.448, 5.162, 10.097], [6.398, 5.16, 12.53], [0.81, 9.89, 12.179], [2.2, 5.697, 13.244], [5.927, 8.628, 15.786], [6.234, 2.263, 9.597], [0.121, 3.906, 9.104], [8.699, 10.322, 7.978], [7.52, 8.278, 9.251], [6.494, 4.778, 10.934], [6.794, 1.63, 12.094], [0.457, 6.573, 9.535], [1.595, 1.856, 9.686], [2.088, 3.343, 7.468], [0.602, 4.823, 11.528], [8.509, 9.575, 9.424], [4.866, 2.981, 9.16], [8.419, 2.948, 10.494], [7.866, 0.261, 10.298], [5.295, 6.881, 6.499], [3.563, 6.552, 18.161], [7.556, 0.34, 23.542], [7.228, 9.09, 21.729], [4.871, 5.605, 19.289], [8.347, -0.136, 19.149], [8.368, 6.174, 15.798], [9.997, 0.345, 23.491], [4.699, 9.096, 21.532], [2.262, 6.603, 15.752], [2.687, 5.103, 16.986], [0.865, 3.84, 22.018], [2.305, 3.839, 23.544], [4.746, 7.344, 23.491], [8.702, 5.59, 23.118], [8.728, 4.957, 18.641], [7.556, 3.84, 23.546], [1.978, 2.09, 21.73], [0.125, 2.222, 19.157], [7.325, 3.573, 18.346], [0.71, 5.162, 17.566], [1.524, 1.558, 16.374], [6.329, 0.06, 19.761], [2.306, 0.339, 23.544], [3.162, 1.475, 15.224], [4.169, 4.388, 15.812], [0.182, 0.215, 19.691], [7.228, 2.091, 21.73], [3.45, 5.589, 23.119], [3.451, 9.088, 23.117], [6.115, 3.841, 22.019], [3.454, 4.117, 18.798], [-0.069, 5.76, 19.277], [1.306, 9.109, 19.068], [1.978, 9.09, 21.729], [5.828, 3.727, 19.886], [5.787, 7.308, 19.922], [8.556, 2.031, 19.097], [0.68, 3.963, 19.921], [2.22, 1.833, 18.514], [-0.152, 2.432, 17.214], [5.29, 1.953, 17.874], [8.878, 9.092, 12.961], [4.078, 2.365, 19.3], [0.864, 0.34, 22.018], [8.702, 2.09, 23.119], [9.997, 3.845, 23.488], [9.951, 2.097, 21.534], [1.059, 7.315, 19.994], [7.556, 7.34, 23.543], [0.866, 7.34, 22.016], [8.701, 9.09, 23.118], [2.306, 7.338, 23.542], [9.95, 9.099, 21.532], [9.949, 5.599, 21.532], [5.145, 9.02, 19.216], [0.201, 7.753, 17.798], [8.594, 10.21, 17.21], [8.772, 7.186, 14.024], [1.978, 5.588, 21.729], [1.259, 8.314, 16.055], [6.115, 7.34, 22.018], [7.478, 8.606, 15.216], [6.115, 0.339, 22.017], [1.472, 9.975, 17.202], [7.228, 5.589, 21.732], [9.997, 7.345, 23.488], [6.073, 8.644, 17.429], [3.451, 2.089, 23.12], [4.7, 2.096, 21.535], [4.746, 3.844, 23.49], [4.746, 0.342, 23.49], [4.699, 5.599, 21.534], [8.566, 7.954, 17.186], [9.973, 8.372, 15.278], [7.68, 3.553, 16.412], [6.123, 5.243, 17.795], [7.346, 1.472, 14.646], [10.5, 7.297, 12.425], [6.248, 5.164, 15.614], [2.521, 8.899, 14.711], [0.507, 0.71, 14.884], [1.623, 3.628, 15.672], [5.229, 1.41, 15.8], [3.256, 9.475, 19.14], [3.597, 7.205, 13.942], [8.944, -0.05, 14.934], [10.111, 5.46, 14.024], [2.367, 0.074, 13.427], [9.858, 4.34, 16.092], [8.481, 8.46, 19.215], [3.186, 3.624, 13.943], [2.449, 2.094, 12.334]]}, "notes_on_the_results": {"known_limit": "Where our DFT code holds a lanthanide's 4f shell in the core, it uses pslibrary's PAW files with an added f projector. That projector was set by agreement with VASP, so a repeat in VASP isn't wholly independent. "}, "run_times": ["melt and quench of 2 cells with the learned potential PET-MAD, 64 runs (164 atoms): 3,044 to 5,144 s each on 4 vCPUs (AMD EPYC).", "r²SCAN relaxation in our DFT code, 128 runs (164 atoms): 127 to 1,263 s each on 16 vCPUs (AMD EPYC, Intel Xeon).", "HSE06 single point in our DFT code, 4 runs (164 atoms): 567 to 900 s each on 16 vCPUs (AMD EPYC)."]}